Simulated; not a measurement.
{"series": "Films of NiCuSb2 (space group P-3m1) with diffuse faces", "what_changes": "the face and the current's direction", "about": "These values are gathered from the members' own records, and the series may have further members that aren't given here. A pair of members is compared in the methods that have both. The methods disagree on it if two put it in opposite orders, each by more than any stated margin, and it's otherwise too close to tell if one is within that margin. Signs are counted likewise. A percentage is null where the mean size is within the margin. Agreement between methods doesn't show that they're right.", "quantities": [{"quantity": "the resistivity at 10 nm and 295 K, in µΩ cm", "methods_and_checks": ["Plane-wave PAW DFT, on perfect crystals, each at its functional's own 0 K lattice. Each film or square line is a flawless single crystal at 295 K, with the bulk's bands, and with walls that are assumed to scatter every electron diffusely. Grain boundaries, liners, surface states and confinement are left out, so the narrowest widths only show that model's limit. It's solved in the relaxation-time approximation, in which each state takes the transport time of the nearest patch of the Fermi surface in the bulk's full Boltzmann solution for scattering by phonons. A mean is over 192 evenly spread orientations, as for long grains in series. This model passed its lab check on elemental metals' films. With diffuse faces the main method differed from 16 measured rises in resistivity of thin single-crystal films, of 6 elemental metals and nearly all from one laboratory, by 39% on average (12 too low), where our limit for passing is 50%, and gave about half of the one magnet's. It differed from 12 less certain values by a factor of 1.5 on average. An earlier study of this model missed a stricter limit on more films. Lines are unchecked. No compound has a firm check. The indices count a conventional cell whose a, b and c are 4.06, 4.06 and 5.11 Å."], "members": [{"member": "(0001), with the current along [11-20]", "r²SCAN": 13.2, "PBEsol": 12.6, "RPBE": 14.4, "r²SCAN with spin–orbit coupling": 13.4}, {"member": "(0001), with the current at right angles to [11-20]", "r²SCAN": 13.2, "PBEsol": 12.6, "RPBE": 14.4, "r²SCAN with spin–orbit coupling": 13.4}, {"member": "(10-10), with the current along [-12-10]", "r²SCAN": 12.7, "PBEsol": 11.9, "RPBE": 14.0, "r²SCAN with spin–orbit coupling": 12.9}, {"member": "(10-10), with the current at right angles to [-12-10]", "r²SCAN": 22.1, "PBEsol": 20.5, "RPBE": 25.8, "r²SCAN with spin–orbit coupling": 22.6}, {"member": "(11-20), with the current along [0001]", "r²SCAN": 22.8, "PBEsol": 21.3, "RPBE": 26.7, "r²SCAN with spin–orbit coupling": 23.4}, {"member": "(11-20), with the current at right angles to [0001]", "r²SCAN": 13.9, "PBEsol": 13.1, "RPBE": 15.3, "r²SCAN with spin–orbit coupling": 14.2}, {"member": "(10-11), with the current along [-12-10]", "r²SCAN": 12.1, "PBEsol": 11.5, "RPBE": 13.5, "r²SCAN with spin–orbit coupling": 12.2}, {"member": "(10-11), with the current at right angles to [-12-10]", "r²SCAN": 18.0, "PBEsol": 16.5, "RPBE": 21.0, "r²SCAN with spin–orbit coupling": 18.4}], "agreement": {"margin": 0.2, "all methods": {"on_each_member's_sign": {"agree": 8, "disagree": 0}, "on_each_pair's_order": {"agree": 27, "disagree": 0, "too_close_to_tell": 1}}, "PBEsol against r²SCAN": {"on_each_member's_sign": {"agree": 8, "disagree": 0}, "on_each_pair's_order": {"agree": 27, "disagree": 0, "too_close_to_tell": 1}, "mean_difference": -1.0, "mean_absolute_difference_as_percent_of_the_mean_size": 6.2, "mean_absolute_difference_in_changes_between_members_as_percent_of_their_mean_size": 10.4}, "RPBE against r²SCAN": {"on_each_member's_sign": {"agree": 8, "disagree": 0}, "on_each_pair's_order": {"agree": 27, "disagree": 0, "too_close_to_tell": 1}, "mean_difference": 2.14, "mean_absolute_difference_as_percent_of_the_mean_size": 13.4, "mean_absolute_difference_in_changes_between_members_as_percent_of_their_mean_size": 26.6}, "r²SCAN with spin–orbit coupling against r²SCAN": {"on_each_member's_sign": {"agree": 8, "disagree": 0}, "on_each_pair's_order": {"agree": 27, "disagree": 0, "too_close_to_tell": 1}, "mean_difference": 0.312, "mean_absolute_difference_as_percent_of_the_mean_size": 2.0, "mean_absolute_difference_in_changes_between_members_as_percent_of_their_mean_size": 4.2}}}]}